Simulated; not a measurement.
{"formula": "ScPSe2S2", "space_group": "P-1", "property": "one free layer's structure and bands, and the energy to peel it off the crystal", "method": {"name": "r²SCAN+rVV10, with HSE06 for the gap that is marked so", "program": "dft", "known_error": "In our tests its exfoliation energies lay within the wide scatter of measurements for three crystals and 35% under the one measurement for a fourth, the gaps of 11 monolayers were on average a fifth narrower than tunnelling spectra give on a substrate (which itself narrows them), and the ionisation energies of three dichalcogenides were within 0.15 eV of the usual values on a substrate, so that with the narrow gaps their affinities came out 0.4 to 0.6 eV too large, while wide-gap BN's ionisation energy was 1.5 eV too small. Those tests were all without HSE06."}, "notes": ["Here k is in the reciprocal vectors of the layer's cell.", "The layer's values leave out spin–orbit coupling.", "The shortest contact between the crystal's layers is Se–Se.", "The layer was relaxed with about 14 Å of vacuum between its images, keeping its symmetry, and wasn't tested for distortions or unstable vibrations. Its cell is converged to about 0.3% by its stress, with any steps made between relaxations in fixed cells.", "The space group and the ground state are the bulk crystal's, as are the sizes of the errors in the later notes, though their warnings about the method hold for the layer too.", "The remaining notes are on the crystal's structure and ground state.", "The gap in r²SCAN+rVV10 is typically 20 to 30% too narrow, by our tests."], "caution": "Some of these results are doubtful; see the notes after them.", "structure": {"free_layer": {"layer_group_in_its_standard_setting": "p-1", "cell": {"a": 6.356, "b": 6.693, "gamma": 97.96}, "columns": ["element", "x", "y", "height_Å"], "atoms": [["Sc", 0.2016, 0.7934, -0.431], ["Sc", 0.7984, 0.2066, 0.431], ["P", 0.6874, 0.7449, -1.268], ["P", 0.3126, 0.2551, 1.268], ["Se", 0.922, 0.0088, -1.832], ["Se", 0.4069, 0.2046, -0.819], ["Se", 0.5931, 0.7954, 0.819], ["Se", 0.078, 0.9912, 1.832], ["S", 0.4235, 0.7018, -2.401], ["S", 0.8823, 0.5248, -1.384], ["S", 0.1177, 0.4752, 1.384], ["S", 0.5765, 0.2982, 2.401]], "relaxed_in": "r²SCAN+rVV10"}, "bulk_crystal": {"cell": {"a": 6.383, "b": 6.67, "c": 6.83, "alpha": 82.58, "beta": 88.45, "gamma": 81.6}, "sites": [["Sc", "2i", 0.203, 0.198, 0.0677], ["P", "2i", 0.3126, 0.7703, 0.8135], ["Se", "2i", 0.0793, 0.0497, 0.7362], ["Se", "2i", 0.4077, 0.7773, 0.1217], ["S", "2i", 0.1184, 0.5535, 0.793], ["S", "2i", 0.4242, 0.255, 0.3565]], "relaxed_in": "r²SCAN+rVV10", "starting_structure": "a calculated one from the Open Quantum Materials Database"}}, "values": {"exfoliation_energy_meV_per_Å2": 14.6, "exfoliation_energy_meV_per_atom": 51, "layer_band_gap_eV": 1.8, "layer_gap_is_direct": null, "layer_least_direct_gap_eV": 1.84, "layer_least_direct_gap_at": "Γ", "layer_band_gap_hse06_eV": 2.44, "layer_ionisation_energy_eV": 6.35, "layer_electron_affinity_eV": 4.55, "layer_magnetic_order": "none", "layer_thickness_between_outermost_nuclei_Å": 4.8, "layer_strain_when_freed_percent": {"least": -0.5, "greatest": 0.6}, "layer_spacing_in_the_crystal_Å": 6.77, "shortest_contact_between_layers_Å": 3.58}, "ground_state": {"method": "r²SCAN+rVV10", "program": "dft", "energy_above_hull_meV_per_atom": 14, "magnetic_order": "none"}, "notes_on_the_results": {"notes": ["The layer's gap comes out indirect, with its valence top at k = (0.5, 0) and its conduction bottom at Γ, but by under 0.1 eV, too little for the method to settle.", "In HSE06, by the DFT code, at the same positions and without spin–orbit coupling, the layer's gap is 2.44 eV, direct or nearly so. The crystal's gap in HSE06 is 2.19 eV.", "The remaining notes are on the crystal's structure and ground state.", "Another structure of this formula, one from OQMD in space group P-1 too but with its atoms arranged differently, lies 9 meV per atom below the crystal."]}, "run_times": {"this_property": ["r²SCAN+rVV10 single point, 11 runs (12 atoms, 4×4×4 k-mesh): 5 to 7 s each on 16 vCPUs (AMD EPYC), summing to 61 s.", "r²SCAN+rVV10 single point, 2 runs (12 atoms, 16 k-points, cell with vacuum): 20 to 32 s each on 4 vCPUs.", "r²SCAN+rVV10 relaxation in a fixed cell, 5 runs (12 atoms, 16 k-points, cell with vacuum): from 9 s (5 steps) to 12 s (7 steps) on 16 vCPUs (AMD EPYC), summing to 53 s.", "r²SCAN+rVV10 single point with band energies, 2 runs (12 atoms, 16 k-points, cell with vacuum): 10 s (bands at 26 k-points) and 16 s (bands at 54 k-points) on 16 vCPUs (AMD EPYC).", "HSE06 single point (12 atoms, 12 k-points, cell with vacuum): 11 s on 32 vCPUs (AMD EPYC).", "HSE06 single point with band energies (12 atoms, 36 k-points, bands at 3 k-points): 20 s on 16 vCPUs (AMD EPYC).", "Together these used 52 vCPU-minutes."]}}